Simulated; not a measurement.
{"formula": "LuRh2", "space_group": "Fd-3m", "property": "a structure, formation energy and energy above competing phases from up to four learned potentials", "method": {"name": "a look by learned potentials, starting from the crystal as relaxed in r²SCAN", "program": "UPET 0.3.1; MACE 0.3.16; ASE 3.30", "run_in": "the learned potential PET-MAD", "as_run": ["Learned potentials relaxed the crystal again, with its symmetry kept, so the structure and all values here come from their relaxations and not from DFT's. They give no moments and no gap. This is PET-MAD's structure."], "in_general": "Up to four learned potentials, and not DFT, relax the crystal, its elements and its likeliest competing phases: PET-MAD 1.6 and PET-OMATPES, which learned r²SCAN, and PET-OMat and MACE-MPA-0, which learned PBE. The first that suits it gives the values. None has dispersion or tells magnetic orders apart. For nine in ten dense, nonmagnetic crystals, volume was within 1% of r²SCAN's, and energy above competing phases within 25 meV per atom. ASE relaxes each structure, and our own scripts compare their energies. A gas is taken as a solid, with a fixed correction to r²SCAN's gas in the potentials that learned that functional."}, "notes": ["potential | learned from | space group | volume (Å³ per atom) | formation energy (eV per atom) | height above the lowest mixture (meV per atom)", "Fixed settings of the potentials' relaxations of a crystal and its competing phases, unless a run says otherwise: BFGS moves the atoms and the cell together, in steps of up to 0.15 Å, until the forces are under 0.003 eV/Å or ten energies in a row lie within 0.04 meV per atom. It stops after 300 steps, or fewer in a cell of over 20 atoms, and has then settled only if its energy moved by under 2 meV per atom in the last fifth of those steps."], "structure": {"origin_choice": 2, "cell": {"a": 7.415}, "sites": [["Lu", "8a", 0.125, 0.125, 0.125], ["Rh", "16d", 0.5, 0.5, 0.5]], "relaxed_in": "r²SCAN", "starting_structure": "a measured one from the Crystallography Open Database"}, "values": {"volume_in_a_learned_potential_at_its_own_relaxed_structure_in_Å³_per_atom": 17.04, "formation_energy_in_a_learned_potential_at_its_own_relaxed_structures_in_eV_per_atom": -0.767, "energy_above_competing_phases_in_a_learned_potential_at_its_own_relaxed_structures_in_meV_per_atom": -25}, "notes_on_the_results": {"notes": ["Learned potentials relaxed the crystal again, with its symmetry kept, so the structure and all values here come from their relaxations and not from DFT's. They give no moments and no gap. This is PET-MAD's structure.", "Relaxed LuRh₂: space group Fd-3m, 6 atoms in the primitive cell, 17.04 Å³ per atom, 12.37 g/cm³", "{\"group\": \"Fd-3m\", \"origin\": 2, \"cell\": {\"a\": 7.423}, \"sites\": [[\"Lu\", \"8a\", 0.125, 0.125, 0.125], [\"Rh\", \"16d\", 0.5, 0.5, 0.5]]}", "Neighbours: Lu has 12 Rh at 3.08 Å and 4 Lu at 3.21 Å. Rh has 6 Rh at 2.62 Å and 6 Lu at 3.08 Å [icosahedron].", "PET-MAD | r²SCAN | Fd-3m | 17.04 | −0.767 | −25", "PET-OMATPES | r²SCAN | Fd-3m | 16.98 | −0.817 | −24", "PET-OMat | PBE | Fd-3m | 17.31 | −0.760 | −44", "MACE-MPA-0 | PBE | Fd-3m | 17.62 | −0.776 | −42", "Each potential's energies are on its own scale. It relaxed the elements too, and the listed phases that were likeliest to compete: 7 compounds of other formulas. In PET-MAD the energy above these competing phases is −25 meV per atom, which is the height above the mixture.", "In PET-MAD, PET-OMATPES and PET-OMat, the lowest mixture is 67% LuRh₃ (from the Materials Project, space group Pm-3m) and 33% LuRh (from the Materials Project, space group Pm-3m), by atoms. In MACE-MPA-0, it is 67% LuRh₃ (structure by analogy, space group P6_3/mmc) and 33% LuRh (from the Materials Project, space group Pm-3m), by atoms.", "Relaxing the crystal took 2 steps in PET-MAD, 2 steps in PET-OMATPES (from PET-MAD's result), 3 steps in PET-OMat and 3 steps in MACE-MPA-0."]}, "run_times": {"this_calculation": ["The learned potentials MACE-MPA-0, PET-MAD, PET-OMat and PET-OMATPES, relaxation in each, 12 runs: from 14 s (6 atoms) to 36 s (36 atoms) on 4 vCPUs (AMD EPYC), summing to 5.2 min."]}}